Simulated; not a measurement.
{"step": "MoCl5* + H* → MoCl4* + HCl*", "face": "tetragonal MoSi₂(110)", "about": "Part of a network of reactions for the thermal atomic layer deposition of MoSi2 on itself. The slab was cut from the crystal at rev-vdW-DF2's lattice (a = 3.215, c = 7.867 Å), and is 6.8 Å thick, with its lowest 50% of atoms held and Mo and Si outermost. In rev-vdW-DF2 its surface energy is 8% above that of the lowest face that was tried, (112), at chemical potentials midway between those of the film's equilibria with its two neighbouring solids. In rev-vdW-DF2's tests of this slab with Cl, CO and an adatom, a finer k-mesh than the energies' moved an energy of adsorption by up to 0.005 eV (0.2%), a wider cell (where the site was the same) by 0.007 eV (0.3%), and more held layers by 0.04 eV (2.1%), where the percentages are of those energies' mean size. The film is taken to be this form of the crystal, though it may grow in another, or be amorphous.", "method": "Plane-wave PAW DFT in our DFT code. rev-vdW-DF2 made the structures and vibrations, from starts that learned potentials proposed, and r²SCAN+rVV10, optB88-vdW and RPBE are single points on those structures. optB88-vdW is close kin to rev-vdW-DF2, so their agreement shows little, and RPBE has no dispersion, so it binds large fragments too weakly. A star marks what is adsorbed. Each fragment is alone in its cell on a clean face, where a film that grows is crowded and rough. Energies are electronic, with no zero-point energy unless they say so. The slab is Mo28Si56, with its lowest 42 atoms held, in a cell of 1.25 nm² by 25 Å, with a dipole correction. Its k-mesh is 2×2 shifted for structures and 3×3 for energies, which are extrapolated from a Gaussian smearing of 0.2 eV. Each energy had a search for lower electronic states. rev-vdW-DF2's also tested for a magnet, and the other methods have spin only where it found one. Wavenumbers are with the slab held still, so by the reduced mass the stretch of a bond to one of its atoms is too low, by up to about half where that atom is much the lighter. Reactants and products are each at their lowest found, and apart, from runs that aren't among those timed here. For a metal complex that any cycle doses, a whole silane, H2, O2, O3 and N2O, that is only among the forms in which it lands from the gas. Atoms count as bonded within 1.22 times the sum of their covalent radii plus 0.1 Å, and hollows of different stacking aren't told apart.", "search": "The learned potential PET-MAD began 36 scans and 80 guesses with the bonds half made, and refined the lowest. Another learned potential climbed from 32 copies of the lowest tops. DFT tried 2 of the lowest paths, and a lower one may exist. Moves between sites and conformers are taken to be faster than the step. One calculator jumped between all these structures, which is the likely cause of any warning on its trajectory's energy.", "known_errors": ["Against 15 barriers of small molecules on Ru, Rh, Ir and NiAl, derived from measurements (three are those of functionals that match molecular beams, one of them RPBE), the mean absolute error was 0.41 eV (46% of the mean size) in rev-vdW-DF2, 0.50 (55%) in r²SCAN+rVV10, 0.35 (39%) in optB88-vdW and 0.16 (18%) in RPBE. On average rev-vdW-DF2 put the 7 from the gas 0.56 eV (77%) too low, the 5 splittings on the surface 0.29 eV (31%) too low and the 3 recombinations 0.28 eV (22%) too high. In rev-vdW-DF2, 29 differences between them of over 0.2 eV (0.87 on average) were 58% off, and 86% had the right sign. So rev-vdW-DF2 missed our pass mark (0.2 eV and 25%, with differences under 50% off and 85% right in sign). RPBE met it. Trends between faces are barely tested. No measured case had a halogen, a precursor or a large ligand, or was on Mo or a silicide.", "In all 26 whole reactions that were checked against tabulated enthalpies (of metal halides, carbonyls and RuO₄), all four methods put the way from the gaseous precursor to the film too far uphill, by a mean 1.6 to 1.9 eV a molecule (47% to 57% of the mean size). Their spread doesn't show this error, and how it's shared among the steps is unknown.", "A random 162 steps were searched again on PET-MAD alone, about three times as hard and from another seed. In rev-vdW-DF2 its top was over 0.1 eV lower (about 14% of a typical barrier) in 24, and that much higher in 11. Only 10 of the lower ones were converged saddles that lead to the products, and those were at most 0.5 eV lower.", "As a test of the program alone, VASP made r²SCAN+rVV10 single points on the same structures for 1099 steps of smaller fragments without spin. Its barriers differed from our DFT code's by a mean 0.004 eV (0.6% of their mean size), and by at most 0.03."], "outcome": "The top is a saddle that was converged on DFT's forces, with a negative curvature along its mode. DFT relaxations from its two sides gave the structures before and after it. Those could stop at 0.05 eV/Å, so either may be a shelf and no true minimum. It's the highest point of a path of several stages, not all of which DFT followed.", "top_above_the_reactants_eV": {"rev-vdW-DF2": 1.97, "r²SCAN+rVV10": 2.03, "optB88-vdW": 1.99, "RPBE": 1.75, "range": "0.28 eV, 14% of their mean size (0.06 eV without RPBE)"}, "reaction_energy_eV": {"rev-vdW-DF2": 0.64, "r²SCAN+rVV10": 0.59, "optB88-vdW": 0.68, "RPBE": 0.58, "range": "0.10 eV, 16% of their mean size (0.09 eV without RPBE)", "signs": "agree"}, "rates": {"about": "By transition-state theory, at kT/h over the highest in free energy of the top and the two sides, with no tunnelling, diffusion or count of equivalent paths. Where two fragments meet, a constant is per site, and is to be multiplied by both coverages. The adsorbate's atoms vibrate harmonically on a rigid slab, with imaginary modes and those under 50 cm⁻¹ raised to that, which understates the entropy of what is loosely bound.", "°C": [200, 300, 400], "forward": {"rev-vdW-DF2_zero_point_change_to_the_top_eV": 0.02, "rev-vdW-DF2_prefactor_over_the_top_at_300_°C_per_s": "1.4e+13", "log10_rate_constant_per_s": {"rev-vdW-DF2": [-8.1, -4.4, -1.8], "r²SCAN+rVV10": [-8.7, -4.9, -2.2], "optB88-vdW": [-8.3, -4.5, -1.9], "RPBE": [-5.7, -2.4, -0.1], "range": [3.0, 2.5, 2.1], "range_without_RPBE": [0.6, 0.5, 0.4]}}, "backward": {"rev-vdW-DF2_zero_point_change_to_the_top_eV": -0.02, "rev-vdW-DF2_prefactor_over_the_top_at_300_°C_per_s": "2.0e+12", "log10_rate_constant_per_s": {"rev-vdW-DF2": [-1.6, 0.8, 2.5], "r²SCAN+rVV10": [-2.8, -0.1, 1.7], "optB88-vdW": [-1.3, 1.0, 2.7], "RPBE": [0.0, 2.2, 3.7], "range": [2.8, 2.3, 2.0], "range_without_RPBE": [1.5, 1.1, 1.0]}}}, "in_rev-vdW-DF2": {"apart": {"MoCl5*": "Mo to 2 Mo and 2 Si; Cl to 1 Mo and 1 Si (×2); Cl to 1 Mo (×2)", "H*": "H to 1 Mo", "MoCl4*": "Mo to 2 Mo and 2 Si; Cl to 1 Mo (×4)", "HCl*": "Cl to 1 Mo"}, "along_the_path": {"before": {"eV_against_the_top_on_the_structures_mesh": -0.97, "parting_Mo1–Cl2_Å": 2.45, "forming_Cl2–H7_Å": 2.65, "bonded": "Mo to 2 Mo and 2 Si; Cl to 1 Mo (×2); Cl to 1 Mo and 1 Si (×2)"}, "top": {"eV_against_the_top_on_the_structures_mesh": 0.0, "parting_Mo1–Cl2_Å": 3.84, "forming_Cl2–H7_Å": 1.35, "bonded": "Mo to 2 Mo and 2 Si; Cl to 1 Mo and 1 Si (×2); Cl to 1 Mo"}, "after": {"eV_against_the_top_on_the_structures_mesh": -1.14, "parting_Mo1–Cl2_Å": 5.8, "forming_Cl2–H7_Å": 1.31, "bonded": "Mo to 2 Mo and 2 Si; Cl to 1 Mo (×5)"}}, "at_the_top": {"bonds_to_the_slab_Å": {"Mo1–Si(s)": [2.47, 2.48], "Mo1–Mo(s)": [2.9, 3.06], "Cl3–Si(s)": [2.66], "Cl3–Mo(s)": [2.72], "Cl4–Mo(s)": [2.47], "Cl5–Si(s)": [2.66], "Cl5–Mo(s)": [2.73]}, "own_bonds_Å": {"Mo1–Cl3": 2.56, "Mo1–Cl4": 2.46, "Mo1–Cl5": 2.57, "Mo1–Cl6": 2.39, "Cl2–H7": 1.35}, "bader_charge_e": -1.21, "bader_charges_e": {"Mo1": 0.97, "Cl2": -0.41, "Cl3": -0.54, "Cl4": -0.53, "Cl5": -0.53, "Cl6": -0.52, "H7": 0.35}, "work_function_eV": {"clean": 4.45, "with_it": 5.32}, "d_band_centre_of_the_bonded_atoms_when_clean_eV": -0.11, "moment_of_the_cell_μB": 0.73, "largest_move_of_a_slab_atom_Å": 0.16, "wavenumbers_cm-1": "62i 37 58 69 75 81 118 134 143 152 174 182 182 218 220 221 252 327 476 578 2024", "structure_Å": "Mo1 0.00 0.00 1.95; Cl2 -3.02 2.16 2.91; Cl3 -1.62 -1.96 2.29; Cl4 1.85 -1.54 2.46; Cl5 1.66 1.93 2.30; Cl6 -0.53 0.46 4.23; H7 -2.06 1.48 3.57; Si(s) -0.78 -1.16 -0.10; Si(s) 0.95 1.01 -0.10; Mo(s) 1.78 -1.54 -0.02; Mo(s) -1.61 1.39 -0.02; Mo(s) -2.47 -3.04 -0.06; Mo(s) 2.62 2.90 -0.07"}}, "run_times": ["a search for a fragment's poses with the learned potential PET-MAD (90 atoms): 1,085 s on 16 vCPUs (Intel Xeon).", "a search for a step's saddles with the learned potential PET-MAD (91 atoms): 3,373 s on 16 vCPUs (AMD EPYC).", "rev-vdW-DF2 search for a saddle and its ends in our DFT code, with the learned potential PET-MAD choosing the steps (91 atoms): 21,937 s on 16 vCPUs (Intel Xeon).", "rev-vdW-DF2 relaxation of a slab in our DFT code (84 atoms): 23 s on 16 vCPUs (AMD EPYC).", "rev-vdW-DF2 single point on a slab in our DFT code, with a search for lower electronic states, 3 runs (84 to 91 atoms): 23 to 457 s each on 16 vCPUs (AMD EPYC, Intel Xeon).", "r²SCAN+rVV10 single point on a slab in our DFT code, with a search for lower electronic states, 2 runs (84 to 91 atoms): 89 to 614 s each on 16 vCPUs (AMD EPYC, Intel Xeon).", "optB88-vdW single point on a slab in our DFT code, with a search for lower electronic states, 2 runs (84 to 91 atoms): 34 to 464 s each on 16 vCPUs (AMD EPYC, Intel Xeon).", "RPBE single point on a slab in our DFT code, with a search for lower electronic states, 2 runs (84 to 91 atoms): 37 to 305 s each on 16 vCPUs (AMD EPYC, Intel Xeon).", "searches for saddles and their ends with a learned potential, and not DFT (91 atoms): 12 s on one shared H100.", "rev-vdW-DF2 force constants of an adsorbate by finite differences in our DFT code, 2 runs (91 atoms): 527 to 676 s each on 16 vCPUs (AMD EPYC, Intel Xeon)."]}